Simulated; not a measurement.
{"formula": "KSi", "space_group": "I4_1/acd", "property": "lattice thermal conductivity", "of": {"temperature_K": 300}, "method": {"name": "the phonons' Boltzmann equation with three-phonon, four-phonon and isotope scattering, and wave-like tunnelling between branches, on forces from r²SCAN", "program": "The DFT code, phono3py 4.13 and FourPhonon 1.3, with our own scripts for the force constants", "known_error": "In our test of r²SCAN near 300 K on 44 crystals that are bonded in three dimensions, it lay typically 13% above single crystals' measured values and 50% above polycrystals', and one in ten was off by a factor of 2."}, "notes": ["The conductivity is a mean over directions, for the perfect lattice as it is at 0 K, whether or not that survives to this temperature.", "The force constants were fitted to the forces in 46 randomly displaced supercells, with Born charges found by perturbation theory with r²SCAN.", "The strongest bonds set the cubic forces' share, which says little of a loosely held atom.", "The carriers' medians are weighted by the heat that each mode carries, and that of the free path needn't be the product of the other two. These medians follow whichever modes still carry the heat, so more scattering can raise them.", "Branches are counted from the lowest at each wavevector.", "The phonons' mesh has 150 wavevectors, and a listed mode's share of the heat is that of all its equivalent wavevectors together. The modes nearest Γ also stand for the longer waves that the mesh misses, so their shares, and those of the lowest frequencies, depend on the mesh.", "Tunnelling between branches is in the conductivity, and is left out of the shares of the heat and of the medians.", "An element's sites are numbered in the order in which the structure lists them.", "Wavevectors q are in the reciprocal axes of the conventional cell.", "The remaining notes are on the crystal's structure and ground state.", "A real form can lie above another if it is made at high pressure or temperature. DFT can also misrank two forms, as r²SCAN puts rutile above anatase, and hcp Co above bcc.", "The gap in r²SCAN is typically 20 to 30% too narrow, by our tests."], "caution": "The crystal's structure or ground state is in some doubt; see the notes after the results.", "structure": {"origin_choice": 2, "cell": {"a": 10.585, "c": 17.207}, "sites": [["K", "16e", 0.1427, 0, 0.25], ["K", "16f", 0.1221, 0.3721, 0.125], ["Si", "32g", 0.0614, 0.1531, 0.4242]], "relaxed_in": "r²SCAN", "starting_structure": "a calculated one from the Materials Project"}, "values": {"conductivity_W_per_m_K": 0.66, "conductivity_by_axis_W_per_m_K": {"a": 0.69, "b": 0.69, "c": 0.59}, "isotopically_pure_conductivity_W_per_m_K": 0.66, "conductivity_in_100_nm_grains_W_per_m_K": 0.6, "conductivity_by_axis_within_one_100_nm_grain_W_per_m_K": {"a": 0.62, "b": 0.62, "c": 0.55}, "frequency_below_which_heat_is_carried_in_100_nm_grains_cm-1": {"50%": 37, "90%": 102}, "percent_of_heat_by_the_lowest_three_branches_in_100_nm_grains": 65, "lattice_thermal_diffusivity_mm2_per_s": 0.51, "isochoric_heat_capacity_MJ_per_m3_K": 1.28, "heat_carriers": {"median_free_path_nm": 9.8, "median_speed_km_per_s": 2.2, "median_lifetime_ps": 4.0, "percent_of_heat_capacity_that_carries_half_the_heat": 0.61}, "frequency_below_which_heat_is_carried_cm-1": {"50%": 36, "90%": 98}, "percent_of_heat_by_frequency_cm-1": {"0 to 20": 10, "20 to 40": 51, "40 to 60": 15, "60 to 80": 7, "80 to 100": 8, "100 to 120": 5, "over 120": 4}, "percent_of_heat_by_branch": {"1": 22, "2": 20, "3": 27, "4": 4, "5": 2, "6": 1, "7 to 96": 24}, "modes_that_carry_the_most_heat": [{"branch": 3, "at": "q = (1/5, 0, 0)", "equivalent_wavevectors": 4, "frequency_cm-1": 26, "speed_km_per_s": 4.0, "lifetime_ps": 12, "percent_of_heat": 9.9}, {"branch": 3, "at": "q = (1/5, 0, 1/3)", "equivalent_wavevectors": 8, "frequency_cm-1": 37, "speed_km_per_s": 3.7, "lifetime_ps": 4.4, "percent_of_heat": 5.1}, {"branch": 1, "at": "q = (1/5, 0, 0)", "equivalent_wavevectors": 4, "frequency_cm-1": 16, "speed_km_per_s": 2.4, "lifetime_ps": 14, "percent_of_heat": 3.9}, {"branch": 1, "at": "q = (1/5, 0, 1/3)", "equivalent_wavevectors": 8, "frequency_cm-1": 22, "speed_km_per_s": 2.3, "lifetime_ps": 7.8, "percent_of_heat": 3.6}, {"branch": 1, "at": "q = (1/5, 1/5, 0)", "equivalent_wavevectors": 4, "frequency_cm-1": 20, "speed_km_per_s": 2.2, "lifetime_ps": 17, "percent_of_heat": 3.6}, {"branch": 2, "at": "q = (1/5, 0, 1/3)", "equivalent_wavevectors": 8, "frequency_cm-1": 23, "speed_km_per_s": 2.5, "lifetime_ps": 6.0, "percent_of_heat": 3.2}, {"branch": 2, "at": "q = (1/5, 0, 0)", "equivalent_wavevectors": 4, "frequency_cm-1": 16, "speed_km_per_s": 2.6, "lifetime_ps": 9.8, "percent_of_heat": 3.2}, {"branch": 3, "at": "q = (1/5, 1/5, 0)", "equivalent_wavevectors": 4, "frequency_cm-1": 37, "speed_km_per_s": 4.0, "lifetime_ps": 4.5, "percent_of_heat": 3.0}], "heat_capacity_weighted_anharmonic_linewidth_percent_of_frequency": 3.6, "that_linewidth_without_four_phonon_scattering_percent": 2.3, "cubic_forces_at_classical_thermal_displacements_percent_of_harmonic": 24, "four_phonon_percent_of_heat_carrying_phonons_scattering": 11, "tunnelling_percent_of_conductivity": 35}, "ground_state": {"method": "r²SCAN", "program": "dft", "energy_above_hull_meV_per_atom": 15, "magnetic_order": "none"}, "notes_on_the_results": {"notes": ["The conductivity would be 9% higher without four-phonon scattering, and 1% higher in the relaxation-time approximation.", "Our own correction for the longest sound waves, which phono3py's mesh samples poorly, gives 12% of the conductivity.", "The grains' walls are taken to scatter every phonon. The conductivity in grains includes 0.23 W/(m K) of tunnelling, which was calculated again with the walls' scattering added to the modes' widths. The values by axis within one grain include tunnelling.", "Tunnelling isn't calculated again for the mean values without four-phonon scattering and with one isotope of each element, but is held at 0.23 W/(m K).", "By the fitted force constants, the lowest optical mode at Γ is 62 cm⁻¹, with 54% of its kinetic energy on K (37% on K2 and 16% on K1) and 46% on Si; and the lowest mode of the waves that double the cell, at the zone-boundary point q = (0, 0, 1), is 37 cm⁻¹, with 52% of its kinetic energy on K (28% on K2 and 24% on K1) and 48% on Si. Under 40 cm⁻¹ the fit can be off by tens of cm⁻¹, and can hide a weak instability. A mode can be low because its atoms are heavy, so these shares needn't show which atom is held most loosely.", "A separate calculation of its harmonic spectrum, by frozen waves, found no imaginary mode at its own wavevectors.", "The remaining notes are on the crystal's structure and ground state.", "The crystal lies 15 meV per atom above another structure of this formula, a measured one (COD 8102921) in space group P-43n."]}, "run_times": {"this_property": ["Drawing of randomly displaced supercells: 2 s on 4 vCPUs (AMD EPYC).", "r²SCAN single point, 50 runs: from 12 s (96 atoms, 4 k-points) to 60 s (160 atoms, 4 k-points) on 16 vCPUs (AMD EPYC), summing to 25 min.", "r²SCAN DFPT permittivity and Born charges with their ground state (32 atoms, 16 k-points, further k-points of its own for the field's response): 38 s on 16 vCPUs (AMD EPYC).", "phono3py and FourPhonon, phonon Boltzmann transport with three-phonon scattering and randomly sampled four-phonon processes, after a fit of force constants to given forces (32 atoms, 150 three-phonon q-points): 3.1 min on 16 vCPUs (AMD EPYC).", "Together these used 7.6 vCPU-hours."]}}